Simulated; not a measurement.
{"formula": "LiCuSn2Cl6", "space_group": "R3", "property": "spin–orbit splittings at the band edges", "method": {"name": "r²SCAN with spin–orbit coupling", "program": "dft", "known_error": "In our tests on 11 semiconductors with no atom heavier than tellurium, r²SCAN's split-off energies were typically 5% under the measured ones (in Carrier and Wei, arXiv:cond-mat/0403409), while its gaps are usually too narrow, and its spin splittings have had only one test against measurement (Sakano et al., arXiv:1205.3005)."}, "notes": ["The bands, and so the gap, were made self-consistent with spin–orbit coupling, with no atom moved.", "Coordinates of k are in the reciprocal axes of the conventional cell.", "The remaining notes are on the crystal's structure and ground state.", "r²SCAN binds monovalent Cu in halides too weakly against divalent Cu and the metal, by 0.3 to 0.5 eV for each Cu atom in our tests against measurement. So it makes the real CuCl, CuBr and CuI unstable, and halides with less Cu too stable.", "r²SCAN+rVV10 puts Cu's and Ag's filled d levels too high, so such a compound's gap is typically 1 to 2 eV too narrow, and can close.", "With spin–orbit coupling a gap in r²SCAN+rVV10 is usually too narrow, so it needn't be nearer the real one than the gap without."], "values": {"r²SCAN_gap_without_the_coupling_eV": 2.34, "r²SCAN_gap_with_the_coupling_eV": 2.23, "valence_top_at": "near k = (0, 0, 1)", "conduction_bottom_at": "near k = (0.01, −0.01, 1.49)", "valence_spin_splitting_meV": 19, "valence_spin_splitting_coefficient_α_eV_Å": 0.06, "conduction_spin_splitting_meV": 3, "conduction_spin_splitting_coefficient_α_eV_Å": 0.1}, "structure": {"cell": {"a": 6.948, "c": 17.495}, "sites": [["Li", "3a", 0, 0, 0], ["Cu", "3a", 0, 0, 0.4499], ["Sn", "3a", 0, 0, 0.2073], ["Sn", "3a", 0, 0, 0.6907], ["Cl", "9b", 0.0056, 0.5906, 0.2652], ["Cl", "9b", 0.0213, 0.4226, 0.7679]], "relaxed_in": "r²SCAN+rVV10", "starting_structure": "a calculated one from the Alexandria database"}, "ground_state": {"method": "r²SCAN+rVV10", "program": "dft", "energy_above_hull_meV_per_atom": 53, "magnetic_order": "none"}, "notes_on_the_results": {"notes": ["Without the coupling, neither edge is a threefold level that lies clear of the other bands, so no split-off energy is given.", "Spins at the valence edge: the band's two branches lie 19 meV apart. The edge lies 0.180 Å⁻¹ from the zone-boundary point k = (0, 0, 1.5), where time reversal makes them meet, and 6.3 meV higher than the band there. Near that point they part by 2αk, with a linear coefficient α of 0.06 eV Å along [0 0 1] and next to nothing across it. The spins keep mostly to one axis, along [0 0 1]. Their component along it makes up 100% of their squared length, with each direction of k weighted by its splitting squared. But the spin–orbit field that splits the branches keeps less to one axis than the spins do, since they follow it more fully along some axes than along others. The field's share, which is the largest α² over the sum of α² along α's three principal axes, is 96%, and counts as the overall share. Rashba's pattern makes up 0% of the spins' squared length, with the same weights.", "Spins at the conduction edge: the band's two branches lie 2.5 meV apart. The edge lies 0.013 Å⁻¹ from the zone-boundary point k = (0, 0, 1.5), where time reversal makes them meet, and under 1 meV lower than the band there. Near that point they part by 2αk, with a linear coefficient α of 0.10 eV Å across [0 0 1] and next to nothing along it. The spins point towards the point or away from it, in a radial pattern, one way where k lies along [0 0 1] and the other way where it lies across that. Their component along any one axis makes up at most 49% of their squared length, with each direction of k weighted by its splitting squared. Rashba's pattern makes up 7% of the spins' squared length, with the same weights."]}, "run_times": {"this_property": ["r²SCAN single point, 2 runs (10 atoms): 9 s (50 k-points) and 22 s (162 k-points) on 4 vCPUs (Intel Xeon).", "r²SCAN single point with band energies, 2 runs (10 atoms, 50 k-points): 15 s (bands at 10 k-points) and 27 s (bands at 41 k-points) on 4 vCPUs (Intel Xeon).", "r²SCAN+SOC single point with band energies (10 atoms, 50 k-points, with a search for the band edges over many further k-points): 38 s on 16 vCPUs (Intel Xeon).", "Together these used 15 vCPU-minutes."]}}